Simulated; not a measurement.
{"formula": "MnP3O9", "space_group": "Cc", "property": "relaxed structure and formation energy", "method": {"name": "r²SCAN+U (U = 1.7 eV on Mn)", "program": "dft", "known_error": "On oxides and halides with a U in our tests, it missed measured formation enthalpies by 0.03 eV per atom and volumes by 1% on average. Its competing phases and elements may have used any of our builds. Put on one zero, their energies agreed within 0.13 meV per atom in nine of ten, but about one magnetic run in fifty ended in another state."}, "notes": ["A learned potential took the relaxation's first steps, and DFT finished it. No distortion of lower symmetry was looked for, except any that an order of spins or orbitals brings, so the crystal may be unstable against one.", "The hull is built from a list of measured and predicted phases of these elements, in the same method. Most of those were relaxed by a learned potential and then loosely by DFT, which in a few left the potential's cell as it was.", "The energies of the metals with a U, and of O₂, F₂ and Cl₂, each have a shift that is fitted to measured formation enthalpies.", "A label such as P1 counts that element's sites, in the structure's order.", "The formation energy is relative to Mn's fitted energy, black P (measured enthalpies usually start from red P or else from white P, which lies higher) and O₂'s fitted energy.", "The relaxed crystal is itself among the listed phases, one from the Materials Project.", "In our tests on oxides, the gap in r²SCAN with a U missed measured ones by 0.5 eV on average, and was about as often too wide as too narrow.", "r²SCAN+U can choose the wrong magnetic order, or give one to a crystal that really has none."], "caution": "Some of these results are doubtful; see the notes after them.", "structure": {"cell": {"a": 11.381, "b": 6.578, "c": 9.669, "beta": 91.32}, "sites": [["Mn", "4a", 0, 0.0209, 0], ["P", "4a", 0.0581, 0.3148, 0.7482], ["P", "4a", 0.133, 0.2554, 0.235], ["P", "4a", 0.3103, 0.4176, 0.7673], ["O", "4a", 0.0187, 0.2246, 0.614], ["O", "4a", 0.0462, 0.4466, 0.2355], ["O", "4a", 0.114, 0.1259, 0.3566], ["O", "4a", 0.1267, 0.156, 0.0943], ["O", "4a", 0.1954, 0.2801, 0.7721], ["O", "4a", 0.259, 0.3588, 0.2437], ["O", "4a", 0.3644, 0.4035, 0.9105], ["O", "4a", 0.3829, 0.3587, 0.6494], ["O", "4a", 0.493, 0.2475, 0.3742]], "relaxed_in": "r²SCAN+U (U = 1.7 eV on Mn)", "before_relaxation": {"source": "a calculated one from the Alexandria database", "space_group": "Cc", "cell": {"a": 11.539, "b": 6.654, "c": 9.786, "beta": 91.58}, "sites": [["Mn", "4a", 0, 0.019, 0], ["P", "4a", 0.0585, 0.3155, 0.7481], ["P", "4a", 0.1327, 0.2557, 0.238], ["P", "4a", 0.3095, 0.418, 0.7646], ["O", "4a", 0.0171, 0.2281, 0.6142], ["O", "4a", 0.0459, 0.4466, 0.2369], ["O", "4a", 0.1149, 0.1301, 0.3608], ["O", "4a", 0.1257, 0.1548, 0.0985], ["O", "4a", 0.1955, 0.2801, 0.7692], ["O", "4a", 0.2582, 0.3581, 0.2448], ["O", "4a", 0.3647, 0.4006, 0.9066], ["O", "4a", 0.3799, 0.3623, 0.6454], ["O", "4a", 0.4958, 0.2476, 0.3745]]}}, "values": {"formation_energy_eV_per_atom": -2.324, "energy_above_hull_meV_per_atom": 23, "band_gap_eV": 1.83, "gap_is_direct": false, "least_direct_gap_eV": 1.85, "density_g_per_cm3": 2.68, "volume_Å3_per_atom": 13.92, "magnetic_order": "ferromagnetic", "kind_of_order_is_decided_in_this_method": false, "net_moment_μB_per_formula_unit": 4.0, "dimensions_of_bonding": 3, "is_polar": true, "nearest_neighbours_Å": {"P–O": 1.47, "Mn–O": 1.91}, "neighbours": {"Mn": "6 O at 1.91 to 2.15 Å [MnO₆ octahedron, uneven bonds, angles 86 to 97°]", "P1, P2 and P3": "4 O at 1.47 to 1.60 Å", "O1, O3, O8 and O9": "1 P at 1.47 to 1.50 Å and 1 Mn at 1.95 to 2.15 Å (P–O–Mn 135 to 151°)", "O2, O5 and O6": "2 P at 1.58 to 1.60 Å (136 to 137° apart)", "O4 and O7": "1 P at 1.50 to 1.51 Å and 1 Mn at 1.91 Å (P–O–Mn 131 to 134°)"}, "lowest_mixture_of_other_formulas": [{"formula": "Mn2P5O16", "space_group": "P2/c", "share_of_atoms": 0.59, "formation_energy_eV_per_atom": -2.291, "structure_is_from": "the Materials Project"}, {"formula": "MnP4O11", "space_group": "P2_1/c", "share_of_atoms": 0.41, "formation_energy_eV_per_atom": -2.353, "structure_is_from": "the Materials Project"}], "energy_above_that_mixture_meV_per_atom": -8}, "measured": ["Measured on MnP3O9 (Pccn): volume 12.66 Å³/atom (diffraction)."], "notes_on_the_results": {"notes": ["Through its 6 O, Mn shares corners with 6 P. Through its 4 O, each P shares corners with 2 Mn and 2 P (P–O–P 136 to 137°).", "The crystal lies 23 meV per atom above another structure of this formula, one from the Materials Project in space group Pccn. That structure has a formation energy of −2.347 eV per atom and 12.9 Å³ per atom, and is listed with 52 atoms in its primitive cell. On its own mesh of k-points, that structure's gap is 1.5 eV in r²SCAN+U (a full calculation may find another magnetic order, and a gap that differs by about 1 eV). The Materials Project or the COD lists a sample in that space group.", "The magnetic order is undecided, since the lowest states are too close to rank with confidence.", "Occupations of the d shells' natural orbitals, out of 1 for each spin, with U = 1.7 eV on Mn: Mn, majority 1.00, 0.99 × 2, 0.98, 0.39 and minority 0.22, 0.13, 0.08, 0.06, 0.05.", "The electrons with a U may settle in several states, and this is the lowest that a search found in this cell.", "The band gap is indirect, from a point near k = (0.48, 0, 0.37) to a point near k = (0, 0.57, 0). Both edges of the gap belong to the majority spin. The least direct gap within one spin lies at the zone-boundary point k = (0.5, 0.5, −0.5). Here k is in the reciprocal axes of the conventional cell."]}, "run_times": {"relaxation_and_ground_state": ["The learned potential PET-OMat, first guess at the structure, which DFT may not use (26 atoms): 12 s on 4 vCPUs (AMD EPYC).", "r²SCAN+U single point, 7 runs (26 atoms, spin-polarised): from 14 s (18 k-points, light settings) to 36 s (24 k-points) on 4 vCPUs (AMD EPYC), summing to 2.6 min.", "r²SCAN+U single point, 11 runs (spin-polarised): from 10 s (26 atoms, 18 k-points, light settings) to 71 s (52 atoms, 64 k-points) on 16 vCPUs, summing to 5.0 min.", "r²SCAN+U search for the lowest filling of the orbitals, 2 runs (26 atoms, 9 k-points, spin-polarised, light settings): 24 to 27 s each on 4 vCPUs.", "r²SCAN+U relaxation (26 atoms, 24 k-points, spin-polarised, 7 steps): 26 s on 16 vCPUs (AMD EPYC).", "r²SCAN+U single point with band energies, 2 runs (26 atoms, 128 k-points, spin-polarised): 39 s (bands at 27 k-points) and 53 s (bands at 74 k-points) on 16 vCPUs (AMD EPYC).", "Together these used 2.1 vCPU-hours."]}}